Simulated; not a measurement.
{"formula": "ZrFeZn", "space_group": "Imma", "property": "optical response and colour of a metal", "method": {"name": "r²SCAN", "program": "dft", "known_error": "In our tests on 21 metals, its reflectance near 633 nm missed the measured one by 4 percentage points in the median, but by 19 to 28 in copper, TiN and AuAl₂, and in an earlier test by 38 in VN."}, "notes": ["The spectrum is that of independent particles, without local fields or spin–orbit coupling. The free electrons' damping isn't calculated, but taken as 0.1 eV. The transitions between bands are smeared by 0.1 eV, and their lifetimes, which would smooth peaks and dips, are left out.", "A reflectance is a flat surface's at normal incidence, and the colour is that of its mirror reflection in daylight. They and ε are means over polarisations. The film is free-standing and has that mean ε, and the sunlight is AM1.5G. The sphere is far smaller than the wavelength, and a value for a range is a mean over photon energy.", "These are the figures of the magnetic order that is given, and can change much with that order. The plasma energy and colour can be far off if the moments are false.", "The lowest plasmon is taken as the first energy at which ε₁ rises through zero with an ε₂ under 2, or under 5 if that zero is sharp. The strongest peak of energy loss can lie far higher. Over 8 eV ε₁ often grazes zero, so the plasmon can be many eV wide, and another zero could have counted. Its energy hasn't been tested against measurement.", "The remaining notes are on the crystal's structure and ground state.", "r²SCAN puts the magnetic metals Cr, Fe and Co too low in energy beside many of their compounds, so one that has been made can seem unstable, most of all where that element is among its competing phases.", "r²SCAN can give a metal moments that are too large, or that the real one lacks, and can choose the wrong order."], "structure": {"cell": {"a": 5.062, "b": 5.127, "c": 7.315}, "sites": [["Zr", "4e", 0, 0.25, 0.621], ["Fe", "4c", 0.25, 0.25, 0.25], ["Zn", "4a", 0, 0, 0]], "relaxed_in": "r²SCAN", "starting_structure": "a calculated one from the Alexandria database"}, "values": {"unscreened_plasma_energy_of_free_electrons_eV": 3.88, "least_unscreened_plasma_energy_over_polarisations_eV": 3.49, "polarisation_of_plasmon_and_onset": "along c", "lowest_plasmon_eV": 15.71, "interband_onset_eV": null, "reflectance_percent": {"450 nm": 51, "550 nm": 54, "633 nm": 54, "650 nm": 55}, "permittivity_at_633_nm": {"ε1": -0.75, "ε2": 20}, "interband_ε2": {"0.5 eV": 56, "0.75 eV": 42, "1 eV": 34, "1.25 eV": 31, "1.5 eV": 27, "2 eV": 20, "3 eV": 14, "5 eV": 6.7}, "plasmonic_quality_−ε1/ε2_at_633_nm": 0.04, "colour_CIELAB": {"L*": 78, "a*": 0, "b*": 3, "C*": 3}, "sunlight_absorbed_by_an_opaque_piece_percent": 41, "daylight_through_a_10_nm_film_percent": 24, "width_of_hyperbolic_range_eV": 0.0, "absorption_of_a_small_sphere_in_water_um2_per_um3": {"400 to 700 nm": 16, "700 to 1350 nm": 5.1}, "mean_interband_ε2_from_800_to_2500_nm": 37}, "ground_state": {"method": "r²SCAN", "program": "dft", "energy_above_hull_meV_per_atom": 106, "magnetic_order": "ferrimagnetic"}, "notes_on_the_results": {"notes": ["The free electrons' plasma energy is 3.88 eV (3.5 along a, 4.0 along b and 4.2 along c). The plasmon is given for light polarised along c, where the crystal conducts best. That polarisation's ε₁ first rises through zero at 1.14 eV, but with an ε₂ of 32 that is too damped to count as a plasmon. The lowest zero that is sharp, or has little loss, is the plasmon at 15.71 eV.", "For light polarised along c, the ε₂ of the transitions between bands is already over 1 at 0.3 eV, the lowest energy that is looked at, so no onset is given. A clear window, in which it stays under 1 just above the plasmon, is looked for only where the plasmon lies under 5 eV.", "At 633 nm, by axis, ε is 2.2 + 23i along a, −1.4 + 16i along b and −3.0 + 21i along c. Depending on the polarisation, it reflects 54% along a, 52% along b and 57% along c, a contrast of 5 points.", "The absorption of a small sphere of it in water has no strong, clear peak between 0.5 and 5 eV, but rises to 77 μm² per μm³ by 5 eV. The sphere's plasmon needs ε₁ near −3.5 and a small ε₂.", "From 1.06 eV to 2.15 eV, ε₁ is negative for one polarisation and positive for another, and that is the widest of several such stretches. But to count as hyperbolic it has to be larger in size than ε₂ in both, and no such range is 0.05 eV wide. Within that stretch it comes nearest at 1.92 eV, where ε is 2.2 + 22i along a, −2.1 + 16i along b and −3.2 + 21i along c."]}, "run_times": {"this_property": ["r²SCAN single point with independent-particle optics (6 atoms, 1,024 k-points, 93 bands, k·p interpolation between the k-points, spin-polarised): 89 s on 16 vCPUs (Intel Xeon)."]}}